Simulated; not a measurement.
{"formula": "C15H15NO6S", "space_group": "P-1", "property": "Bader charges", "method": {"name": "r²SCAN+rVV10, with Bader's analysis of the density", "program": "our DFT code", "known_error": "In our tests on over 100 crystals, our DFT code's and VASP's mean charges of an element differed by 0.01 e in the median, and by about 0.3 e at most, in perchlorates, where our DFT code's match a calculation with all the electrons."}, "notes": ["Sites are numbered by element in the order of the structure's list, and are given only where an element's atoms differ by 0.05 e or more.", "A Bader charge is not an oxidation state: in a salt it's usually smaller, and in an alloy it also counts how the atoms share the space.", "Our own script averages the atoms' charges, and gives any maximum of the density on a bond between two like atoms of a non-metal or metalloid to those atoms.", "The remaining notes are on the crystal's structure and ground state.", "In a crystal of molecules, the gap in r²SCAN+rVV10 was typically 35 to 45% narrower than by G₀W₀ in our tests."], "structure": {"cell": {"a": 7.616, "b": 9.731, "c": 11.293, "alpha": 67.11, "beta": 74.31, "gamma": 74.65}, "sites": [["C", "2i", 0.0112, 0.0313, 0.1588], ["C", "2i", 0.0196, 0.7946, 0.5993], ["C", "2i", 0.0453, 0.1631, 0.2838], ["C", "2i", 0.1261, 0.6786, 0.3688], ["C", "2i", 0.1745, 0.822, 0.5078], ["C", "2i", 0.238, 0.4843, 0.9323], ["C", "2i", 0.2339, 0.7632, 0.3986], ["C", "2i", 0.2626, 0.5924, 0.9752], ["C", "2i", 0.33, 0.4826, 0.8084], ["C", "2i", 0.3787, 0.6968, 0.8971], ["C", "2i", 0.4019, 0.8142, 0.9434], ["C", "2i", 0.4009, 0.8013, 0.3374], ["C", "2i", 0.4486, 0.5843, 0.7281], ["C", "2i", 0.4545, 0.8861, 0.4017], ["C", "2i", 0.4724, 0.6899, 0.7736], ["H", "2i", -0.0062, 0.1324, 0.0728], ["H", "2i", -0.0172, 0.7372, 0.3664], ["H", "2i", 0.0664, 0.2711, 0.4108], ["H", "2i", 0.0735, 0.0483, 0.8301], ["H", "2i", 0.1241, 0.5663, 0.4439], ["H", "2i", 0.1577, 0.9799, 0.1508], ["H", "2i", 0.1504, 0.402, 0.9941], ["H", "2i", 0.1892, 0.5956, 0.0711], ["H", "2i", 0.188, 0.6641, 0.2744], ["H", "2i", 0.3083, 0.9486, 0.5657], ["H", "2i", 0.3108, 0.81, 0.0371], ["H", "2i", 0.372, 0.9276, 0.872], ["H", "2i", 0.4362, 0.2302, 0.2869], ["H", "2i", 0.455, 0.2021, 0.046], ["H", "2i", 0.518, 0.5815, 0.6313], ["O", "2i", 0.0518, 0.9288, 0.7243], ["O", "2i", 0.1504, 0.2734, 0.841], ["O", "2i", 0.1775, 0.2069, 0.2006], ["O", "2i", 0.2969, 0.4138, 0.6141], ["O", "2i", 0.4004, 0.0666, 0.6271], ["O", "2i", 0.4896, 0.2247, 0.7718], ["N", "2i", 0.3077, 0.8987, 0.5014], ["S", "2i", 0.2956, 0.3504, 0.7522]], "relaxed_in": "r²SCAN+rVV10", "starting_structure": "a measured one from the Crystallography Open Database"}, "values": {"mean_charges_e": {"C": 0.28, "H": 0.1, "O": -1.26, "N": -1.34, "S": 3.14}, "charges_of_unlike_sites_e": {"C1": 0.41, "C2": 0.04, "C3": 1.62, "C4": -0.01, "C5": 0.42, "C6": -0.01, "C7": 0.05, "C8": -0.02, "C9": -0.22, "C10": 0.0, "C11": -0.02, "C12": 0.51, "C13": -0.02, "C14": 1.52, "C15": -0.01, "H1": 0.07, "H2": 0.07, "H3": 0.09, "H4": 0.08, "H5": 0.07, "H6": 0.05, "H7": 0.12, "H8": 0.06, "H9": 0.04, "H10": 0.54, "H11": 0.01, "H12": 0.05, "H13": 0.08, "H14": 0.07, "H15": 0.09, "O1": -1.15, "O2": -1.37, "O3": -1.22, "O4": -1.37, "O5": -1.22, "O6": -1.23}, "mean_basin_volumes_Å3": {"C": 9.4, "H": 6.2, "O": 16.7, "N": 13.4, "S": 5.9}}, "ground_state": {"method": "r²SCAN+rVV10", "program": "our DFT code", "energy_above_hull_meV_per_atom": 240, "magnetic_order": "none"}, "notes_on_the_results": {"notes": ["The basins leave out 3% of the cell, where the density is under 0.001 electrons per bohr³."]}, "run_times": {"this_property": ["Our DFT code, r²SCAN+rVV10 single point with Bader charges (76 atoms, 60 k-points): 42 s on 16 vCPUs (AMD EPYC)."]}}